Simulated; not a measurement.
{"formula": "HfNbInC", "space_group": "P-3m1", "property": "relaxed structure and formation energy", "method": {"name": "r²SCAN", "program": "dft", "known_error": "On alloys and other crystals with few anions or none in our tests, it missed measured formation enthalpies by 0.05 eV per atom and volumes by 1.5% on average. Its competing phases and elements may have used any of our builds. Put on one zero, their energies agreed within 0.13 meV per atom in nine of ten, but about one magnetic run in fifty ended in another state."}, "notes": ["A learned potential took the relaxation's first steps, and DFT finished it. No distortion of lower symmetry was looked for, except any that an order of spins or orbitals brings, so the crystal may be unstable against one.", "The values with spin–orbit coupling rest on a further run, with no atom moved. All the others leave it out.", "The hull is built from a list of measured and predicted phases of these elements, in the same method. Most of those were relaxed by a learned potential and then loosely by DFT, which in a few left the potential's cell as it was.", "In our tests the cohesive energies of 22 transition metals missed by 0.4 eV per atom on average, and a compound carries its elements' errors in proportion.", "The states at the Fermi level are averaged over about 0.1 eV.", "A label such as C1 counts that element's sites, in the structure's order.", "Our list of phases has no other structure of this formula, so none was compared."], "structure": {"cell": {"a": 3.248, "c": 14.6}, "sites": [["Hf", "2d", "1/3", "2/3", 0.085], ["Nb", "2d", "1/3", "2/3", 0.4202], ["In", "2d", "1/3", "2/3", 0.7442], ["C", "1a", 0, 0, 0], ["C", "1b", 0, 0, 0.5]], "relaxed_in": "r²SCAN", "before_relaxation": {"source": "a calculated one, made by putting other elements into a structure from the Materials Project or the Crystallography Open Database and relaxing it with the learned potential PET-OMat", "space_group": "P-3m1", "cell": {"a": 3.275, "c": 14.589}, "sites": [["Hf", "2d", "1/3", "2/3", 0.0847], ["Nb", "2d", "1/3", "2/3", 0.4206], ["In", "2d", "1/3", "2/3", 0.7435], ["C", "1a", 0, 0, 0], ["C", "1b", 0, 0, 0.5]]}}, "values": {"formation_energy_eV_per_atom": -0.667, "energy_above_hull_meV_per_atom": 13, "cohesive_energy_eV_per_atom": 6.37, "band_gap_eV": 0.0, "states_at_fermi_level_per_eV_per_atom": 0.26, "unenhanced_sommerfeld_coefficient_mJ_per_K2_per_mol_of_atoms": 0.6, "density_g_per_cm3": 9.92, "volume_Å3_per_atom": 16.67, "magnetic_order": "none", "formation_energy_with_spin_orbit_eV_per_atom": -0.67, "band_gap_with_spin_orbit_eV": 0.0, "states_at_fermi_level_with_spin_orbit_per_eV_per_atom": 0.25, "dimensions_of_bonding": 3, "is_polar": false, "nearest_neighbours_Å": {"Nb–C": 2.21, "Hf–C": 2.25, "Nb–In": 3.05}, "neighbours": {"Hf": "3 C at 2.25 Å, 9 Hf (3 at 3.11 and 6 at 3.25 Å) and 3 In at 3.12 Å", "Nb": "3 C at 2.21 Å, 9 Nb (3 at 2.99 and 6 at 3.25 Å) and 3 In at 3.05 Å", "In": "3 Nb at 3.05 Å, 3 Hf at 3.12 Å and 6 In at 3.25 Å [anticuboctahedron]", "C1": "6 Hf at 2.25 Å [CHf₆ octahedron]", "C2": "6 Nb at 2.21 Å [CNb₆ octahedron, angles 85 to 95°]"}, "lowest_mixture_of_other_formulas": [{"formula": "Hf4Nb2In3C3", "space_group": "C2/c", "share_of_atoms": 0.5, "formation_energy_eV_per_atom": -0.727, "structure_is_from": "OQMD"}, {"formula": "Hf2Nb4In3C3", "space_group": "C2/c", "share_of_atoms": 0.5, "formation_energy_eV_per_atom": -0.632, "structure_is_from": "OQMD"}], "energy_above_that_mixture_meV_per_atom": 13}, "notes_on_the_results": {"notes": ["Through its 3 C, Hf shares edges with 3 Hf, and corners with 9 Hf (Hf–C–Hf 92 to 180°). Through its 3 C, Nb shares edges with 3 Nb, and corners with 9 Nb (Nb–C–Nb 95 to 180°). That count leaves out In.", "The formation energy is relative to hcp Hf, bcc Nb, tetragonal In and graphite.", "No lower state came from starting with parallel spins.", "Its electrons could fill whole bands, but these overlap the next by at least 1.26 eV."]}, "run_times": {"relaxation_and_ground_state": ["The learned potential PET-MAD, first guess at the structure, which DFT may not use (8 atoms): 11 s on 4 vCPUs (AMD EPYC).", "r²SCAN single point, 5 runs (8 atoms): from 8 s (288 k-points, light settings) to 21 s (900 k-points) on 4 vCPUs (AMD EPYC), summing to 66 s.", "r²SCAN relaxation (8 atoms, 288 k-points, 5 steps): 17 s on 4 vCPUs (AMD EPYC).", "r²SCAN single point with band energies (8 atoms, 432 k-points, bands at 221 k-points): 9 s on 16 vCPUs (AMD EPYC).", "r²SCAN single point with density of states (8 atoms, 162 k-points, 1,296-point k-mesh for the density of states): 11 s on 4 vCPUs (AMD EPYC).", "r²SCAN+SOC single point with density of states (8 atoms, 162 k-points, 1,296-point k-mesh for the density of states): 21 s on 16 vCPUs (AMD EPYC).", "Together these used 15 vCPU-minutes."]}}